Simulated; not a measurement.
{"formula": "Hf2TiN3", "space_group": "Immm", "property": "plasma frequency and Fermi velocity", "method": {"name": "r²SCAN", "program": "The DFT code and BoltzTraP2 26.3.1", "known_error": "In our tests on 28 metals, its plasma frequencies missed the measured ones by 13% in the median and were mostly too high, most of all in the magnets Fe and FeSn, at 1.7 and 2.6 times the measured."}, "notes": ["BoltzTraP2 interpolated the bands from 1241 irreducible k-points. The sums over the Fermi surface are at 300 K, without spin–orbit coupling, averaged over magnetic domains. The plasma frequency is Drude's, unscreened. All electrons are taken to have one mean free path λ, which isn't calculated. Correlations that make electrons heavier are left out.", "These are the figures of the magnetic order that is given, and can change much with that order."], "caution": "The crystal's structure or ground state is in some doubt; see the notes after the results.", "values": {"plasma_frequency_eV": 5.02, "rms_fermi_velocity_1e5_m_per_s": 6.16, "resistivity_times_mean_free_path_1e-16_ohm_m2": 13.5, "lowest_plasma_frequency_eV": 4.2, "highest_plasma_frequency_eV": 5.4, "resistivity_times_mean_free_path_along_best_axis_1e-16_ohm_m2": 11.2, "resistivity_times_mean_free_path_along_worst_axis_1e-16_ohm_m2": 18.7}, "structure": {"cell": {"a": 3.156, "b": 4.442, "c": 9.452}, "sites": [["Hf", "4i", 0, 0, 0.3369], ["Ti", "2a", 0, 0, 0], ["N", "2d", 0.5, 0, 0.5], ["N", "4j", 0.5, 0, 0.1668]], "relaxed_in": "r²SCAN", "starting_structure": "a calculated one from the Alexandria database"}, "ground_state": {"method": "r²SCAN", "program": "dft", "energy_above_hull_meV_per_atom": 36, "magnetic_order": "antiferromagnetic"}, "notes_on_the_results": {"notes": ["The plasma frequency is 5.40 eV along a, 5.36 along c and 4.20 along b, with a root mean square of 5.02.", "The resistivity times λ is 11.2 × 10⁻¹⁶ Ω m² along a, 12.6 along c and 18.7 along b, with a harmonic mean of 13.5.", "The remaining notes are on the crystal's structure and ground state.", "Only some starts reach its moments, and DFT often gives such a metal moments that the real one lacks, so this one's may not be real."]}, "run_times": {"this_property": ["r²SCAN single point with band energies, 6 runs (12 atoms, 800 k-points, spin-polarised): from 27 s (bands at 620 k-points) to 42 s (bands at 621 k-points) on 16 vCPUs (AMD EPYC), summing to 3.3 min.", "BoltzTraP2, band interpolation and Boltzmann transport, 3 runs (12 atoms, 12 bands): from 16 s (476 irreducible k-points) to 20 s (1,241 irreducible k-points) on 4 vCPUs, summing to 53 s.", "Together these used 56 vCPU-minutes."]}}